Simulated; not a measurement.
{"formula": "Y3Ga4Al4", "space_group": "Immm", "property": "electric field gradients and quadrupole couplings", "method": {"name": "r²SCAN", "program": "dft", "known_error": "In our tests on 74 crystals, 83 quadrupole couplings of various elements lay typically 10% from the measured ones, and within 25% four times in five, though small ones can be far off."}, "notes": ["The gradients are for atoms at rest. Vzz is the tensor's principal value of largest size. A coupling is the size of eQVzz/h, for the isotope's tabulated quadrupole moment Q (Stone, IAEA, INDC(NDS)-0833, 2021). A site's number counts its element's sites in the structure's order."], "caution": "Some of these results are doubtful; see the notes after them.", "structure": {"cell": {"a": 4.2, "b": 7.081, "c": 14.69}, "sites": [["Y", "2a", 0, 0, 0], ["Y", "4j", 0.5, 0, 0.3736], ["Ga", "4h", 0, 0.1773, 0.5], ["Ga", "4i", 0, 0, 0.2197], ["Al", "8l", 0, 0.3161, 0.3436]], "relaxed_in": "r²SCAN", "starting_structure": "a calculated one from the Alexandria database"}, "values": {"sites": {"Y1": {"Vzz_1e21_V_per_m2": 3.03, "asymmetry": 0.71}, "Y2": {"Vzz_1e21_V_per_m2": 2.76, "asymmetry": 0.44}, "Ga1": {"Vzz_1e21_V_per_m2": -3.42, "asymmetry": 0.5, "isotope": "69Ga", "quadrupole_coupling_size_MHz": 14.1, "highest_NQR_line_MHz": 7.36}, "Ga2": {"Vzz_1e21_V_per_m2": 4.91, "asymmetry": 0.25, "isotope": "69Ga", "quadrupole_coupling_size_MHz": 20.3, "highest_NQR_line_MHz": 10.2}, "Al": {"Vzz_1e21_V_per_m2": -0.98, "asymmetry": 0.28, "Vzz_axis": "at 52° to its shortest bond (to Ga)", "isotope": "27Al", "quadrupole_coupling_size_MHz": 3.47, "highest_NQR_line_MHz": 1.02}}}, "ground_state": {"method": "r²SCAN", "program": "dft", "energy_above_hull_meV_per_atom": 85, "magnetic_order": "none"}, "notes_on_the_results": {"notes": ["By Löwdin's projections, Al's p orbital along the axis of Vzz holds 0.72 electrons, and the two across it 0.71 each on average. These counts move charge from anions to cations, so they compare only between sites with like neighbours, and to about 0.03 electron. In our tests an imbalance of under 0.2 electron followed the gradient poorly.", "At Y1, Y2, Ga1 and Ga2, a coarser mesh of k-points may change the gradient by up to a quarter, or by 0.04 × 10²¹ V/m² where it is small."]}, "run_times": {"this_property": ["r²SCAN single point with electric field gradients (11 atoms, 1,024 k-points): 21 s on 16 vCPUs (Intel Xeon).", "r²SCAN single point with electric field gradients (11 atoms, 432 k-points): 27 s on 4 vCPUs (Intel Xeon).", "r²SCAN single point (11 atoms, 432 k-points): 48 s on 4 vCPUs (Intel Xeon).", "Together these used 11 vCPU-minutes."]}}